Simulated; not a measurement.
{"formula": "Tl2CdSnTe4", "space_group": "I-42m", "property": "orbital make-up of the electronic states", "method": {"name": "r²SCAN+rVV10, with Löwdin's projections of the states", "program": "our DFT code", "known_error": "In our tests on 61 crystals, our DFT code and VASP agreed within 0.05 eV on a centre and 1 point on a share nine times in ten, but another choice of orbitals often changes a share by 10 to 60% of itself, and typically moves a centre by 0.1 eV, or by 0.3 for an early metal's d and 0.7 for a metal's p."}, "notes": ["Our DFT code projects the states on free atoms' orbitals, made orthogonal by Löwdin's method, and our own script averages over energy, so counts and shares are approximate.", "A shell's centre is the mean energy of the middle 80% of its filled states, over all its element's atoms, and its marks are the means around their 10% and 90% points. Its count includes its share of the bonds, so a formally empty shell has one too.", "In our tests against measurement (in arXiv:1505.05245 and arXiv:2007.11150), r²SCAN put the d states of Zn and Cd 1.6 to 3.2 eV too high.", "Energies are from the valence-band top, and states are counted down to −17 eV. A shell may have gaps between its marks, so its centre is a mean and needn't be a level. Weight in a distant band can pull a mark far out, and the centre too.", "The shares of the highest filled and the lowest empty state are means over any states that are degenerate with them. Those within 0.3 eV can differ, since a flatter band nearby can outweigh that state.", "The rest of the states lies in shells that aren't named, such as most elements' outer s, or in no orbital, as between the atoms. Most metals' empty p shells aren't projected on, so their neighbours' counts and shares take in part of that weight.", "These states are calculated without spin–orbit coupling, which would split Sn 5p, Te 5p and Tl 6p.", "The remaining notes are on the crystal's structure and ground state.", "Without spin–orbit coupling, a narrow gap in r²SCAN+rVV10 of a compound of Sb, Te, Hg or Tl can be too wide as well as too narrow."], "values": {"filled_shells": {"Tl 6s": {"electrons_per_atom": 1.9, "centre_eV": -4.97, "lower_mark_eV": -6.5, "upper_mark_eV": -1.4}, "Tl 6p": {"electrons_per_atom": 1.1, "centre_eV": null, "lower_mark_eV": null, "upper_mark_eV": -1.3}, "Cd 4d": {"electrons_per_atom": 10.0, "centre_eV": -8.63, "lower_mark_eV": -8.8, "upper_mark_eV": -8.5}, "Sn 5s": {"electrons_per_atom": 1.4, "centre_eV": -8.03, "lower_mark_eV": -12.0, "upper_mark_eV": -5.7}, "Sn 5p": {"electrons_per_atom": 2.3, "centre_eV": null, "lower_mark_eV": null, "upper_mark_eV": -1.9}, "Te 5s": {"electrons_per_atom": 1.8, "centre_eV": -10.84, "lower_mark_eV": -11.9, "upper_mark_eV": -6.6}, "Te 5p": {"electrons_per_atom": 4.5, "centre_eV": -2.16, "lower_mark_eV": -5.2, "upper_mark_eV": -0.8}}, "shares_within_0.3_eV_of_the_valence_band_top_percent": {"Te 5p": 69, "Tl 6s": 27, "Tl 6p": 2, "the rest": 1}, "shares_within_0.3_eV_of_the_conduction_band_bottom_percent": {"Te 5p": 42, "Sn 5s": 21, "Tl 6p": 19, "Te 5s": 4, "Sn 5p": 2, "Tl 6s": 1, "the rest": 10}, "shares_of_the_highest_filled_state_percent": {"Te 5p": 69, "Tl 6s": 29, "the rest": 1}, "shares_of_the_lowest_empty_state_percent": {"Te 5p": 37, "Sn 5s": 23, "Tl 6p": 17, "Te 5s": 5, "Sn 5p": 3, "the rest": 15}}, "structure": {"cell": {"a": 8.507, "c": 7.221}, "sites": [["Tl", "4c", 0, 0.5, 0], ["Cd", "2a", 0, 0, 0], ["Sn", "2b", 0, 0, 0.5], ["Te", "8i", 0.1807, 0.1807, 0.2595]], "relaxed_in": "r²SCAN+rVV10", "starting_structure": "a measured one from the Crystallography Open Database"}, "ground_state": {"method": "r²SCAN+rVV10", "program": "our DFT code", "energy_above_hull_meV_per_atom": 0, "magnetic_order": "none"}, "notes_on_the_results": {"notes": ["Part of Tl 6p lies far down, among the s bands, which pull its lower mark down to −11.4 eV, and can pull its centre too, which comes out at −4.19 eV, so neither is given as a value.", "Part of Sn 5p lies far down, among the s bands, which pull its lower mark down to −11.1 eV, and can pull its centre too, which comes out at −4.57 eV, so neither is given as a value."]}, "run_times": {"this_property": ["Our DFT code, r²SCAN+rVV10 single point with density of states (8 atoms, 6×6×6 k-mesh, 10×10×10 k-mesh for the density of states): 26 s on 16 vCPUs (AMD EPYC)."]}}